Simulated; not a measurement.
{"formula": "HfMn2", "space_group": "R-3m", "property": "orbital make-up of the electronic states", "method": {"name": "r²SCAN, with Löwdin's projections of the states", "program": "our DFT code", "known_error": "In our tests on 61 crystals, our DFT code and VASP agreed within 0.05 eV on a centre and 1 point on a share nine times in ten, but another choice of orbitals often changes a share by 10 to 60% of itself, and typically moves a centre by 0.1 eV, or by 0.3 for an early metal's d and 0.7 for a metal's p."}, "notes": ["Our DFT code projects the states on free atoms' orbitals, made orthogonal by Löwdin's method, and our own script averages over energy, so counts and shares are approximate.", "A shell's centre is the mean energy of the middle 80% of its filled states, over all its element's atoms, and its marks are the means around their 10% and 90% points. Its count includes its share of the bonds, so a formally empty shell has one too.", "Energies are from the Fermi level, and states are counted down to −12 eV, or −17 for Hf 5d. A shell may have gaps between its marks, so its centre is a mean and needn't be a level. Weight in a distant band can pull a mark far out, and the centre too.", "Densities of states are of both spins, and are converged to about 5%, except beside narrow peaks and in dips. Those at the Fermi level are averaged over about 0.1 eV, so beside a steep edge they take in its tail.", "The rest of the states lies in shells that aren't named, such as most elements' outer s, or in no orbital, as between the atoms. Most metals' empty p shells aren't projected on, so their neighbours' counts and shares take in part of that weight.", "These states are calculated without spin–orbit coupling, which would split Hf 5d.", "The remaining notes are on the crystal's structure and ground state.", "r²SCAN can give a metal moments that are too large, or that the real one lacks, and can choose the wrong order."], "values": {"filled_shells": {"Hf 5d": {"electrons_per_atom": 3.2, "centre_eV": -1.97, "lower_mark_eV": -4.2, "upper_mark_eV": -0.4}, "Mn 3d": {"electrons_per_atom": 5.7, "centre_eV": -2.53, "lower_mark_eV": -4.0, "upper_mark_eV": -0.8}}, "states_at_the_fermi_level_per_eV_per_atom": 0.63, "mean_states_per_eV_per_atom_in_ranges_from_the_fermi_level": {"−1.5 to 0 eV": 1.08, "−0.3 to 0 eV": 0.86, "0 to 0.3 eV": 0.53, "0 to 1.5 eV": 1.08}, "shares_at_the_fermi_level_percent": {"Mn 3d": 54, "Hf 5d": 28, "the rest": 18}, "states_at_the_fermi_level_per_eV_per_atom_of_its_element": {"Hf 5d": 0.53, "Mn 3d": 0.52}}, "structure": {"cell": {"a": 5.185, "c": 12.025}, "sites": [["Hf", "6c", 0, 0, 0.3744], ["Mn", "3a", 0, 0, 0], ["Mn", "9d", 0.5, 0, 0.5]], "relaxed_in": "r²SCAN", "starting_structure": "a calculated one from the Open Quantum Materials Database"}, "ground_state": {"method": "r²SCAN", "program": "our DFT code", "energy_above_hull_meV_per_atom": 40, "magnetic_order": "ferrimagnetic"}, "notes_on_the_results": {"notes": ["Within 1.5 eV of the Fermi level the density of states, per eV and atom and averaged over about 0.1 eV, is highest (1.81) at +1.05 eV. Within 1.5 eV of the Fermi level it is lowest (0.52) at +0.15 eV.", "The remaining notes are on the crystal's structure and ground state.", "The crystal's relaxation began in space group Fd-3m with 6 atoms in the primitive cell, and didn't keep that symmetry.", "The crystal lies 40 meV per atom above another structure of this formula, a measured one (COD 1523075) in space group P6_3/mmc."]}, "run_times": {"this_property": ["Our DFT code, r²SCAN single point with density of states (6 atoms, 9×9×9 k-mesh, 16×16×16 k-mesh for the density of states, spin-polarised): 21 s on 16 vCPUs (AMD EPYC)."]}}